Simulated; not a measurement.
{"formula": "CaScNi2Ga", "space_group": "Imm2", "property": "optical response and colour of a metal", "method": {"name": "r²SCAN", "program": "dft", "known_error": "In our tests on 21 metals, its reflectance near 633 nm missed the measured one by 4 percentage points in the median, but by 19 to 28 in copper, TiN and AuAl₂, and in an earlier test by 38 in VN."}, "notes": ["The spectrum is that of independent particles, without local fields or spin–orbit coupling. The free electrons' damping isn't calculated, but taken as 0.1 eV. The transitions between bands are smeared by 0.1 eV, and their lifetimes, which would smooth peaks and dips, are left out.", "A reflectance is a flat surface's at normal incidence, and the colour is that of its mirror reflection in daylight. They and ε are means over polarisations. The film is free-standing and has that mean ε, and the sunlight is AM1.5G. The sphere is far smaller than the wavelength, and a value for a range is a mean over photon energy.", "The lowest plasmon is taken as the first energy at which ε₁ rises through zero with an ε₂ under 2, or under 5 if that zero is sharp. The strongest peak of energy loss can lie far higher. Over 8 eV ε₁ often grazes zero, so the plasmon can be many eV wide, and another zero could have counted. Its energy hasn't been tested against measurement."], "structure": {"cell": {"a": 4.01, "b": 5.209, "c": 8.299}, "sites": [["Ca", "2a", 0, 0, 0], ["Sc", "2a", 0, 0, 0.3907], ["Ni", "4d", 0, 0.2639, 0.7075], ["Ga", "2b", 0, 0.5, 0.1996]], "relaxed_in": "r²SCAN", "starting_structure": "a calculated one from the Open Quantum Materials Database"}, "values": {"unscreened_plasma_energy_of_free_electrons_eV": 4.09, "least_unscreened_plasma_energy_over_polarisations_eV": 2.64, "polarisation_of_plasmon_and_onset": "along a", "lowest_plasmon_eV": 13.1, "interband_onset_eV": null, "reflectance_percent": {"450 nm": 53, "550 nm": 51, "633 nm": 57, "650 nm": 57}, "permittivity_at_633_nm": {"ε1": -3.9, "ε2": 18}, "interband_ε2": {"0.5 eV": 49, "0.75 eV": 37, "1 eV": 22, "1.25 eV": 20, "1.5 eV": 18, "2 eV": 17, "3 eV": 11, "5 eV": 5.3}, "plasmonic_quality_−ε1/ε2_at_633_nm": 0.21, "colour_CIELAB": {"L*": 78, "a*": 3, "b*": 0, "C*": 3}, "sunlight_absorbed_by_an_opaque_piece_percent": 41, "daylight_through_a_10_nm_film_percent": 28, "width_of_hyperbolic_range_eV": 0.0, "absorption_of_a_small_sphere_in_water_um2_per_um3": {"400 to 700 nm": 19, "700 to 1350 nm": 6.1}, "mean_interband_ε2_from_800_to_2500_nm": 28}, "ground_state": {"method": "r²SCAN", "program": "dft", "energy_above_hull_meV_per_atom": 107, "magnetic_order": "none"}, "notes_on_the_results": {"notes": ["The free electrons' plasma energy is 4.09 eV (5.6 along a, 2.6 along b and 3.4 along c). The plasmon is given for light polarised along a, where the crystal conducts best. With the transitions between bands, the lowest plasmon lies at 13.10 eV, where that polarisation's ε₁ rises through zero and ε₂, with the free electrons' part, is 0.68.", "For light polarised along a, the ε₂ of the transitions between bands is already over 1 at 0.3 eV, the lowest energy that is looked at, so no onset is given. A clear window, in which it stays under 1 just above the plasmon, is looked for only where the plasmon lies under 5 eV.", "At 633 nm, by axis, ε is −5.6 + 12i along a, −6.7 + 26i along b and 0.65 + 16i along c. Depending on the polarisation, it reflects 57% along a, 63% along b and 50% along c, a contrast of 13 points.", "The absorption of a small sphere of it in water has no strong, clear peak between 0.5 and 5 eV, but rises to 84 μm² per μm³ by 5 eV. The sphere's plasmon needs ε₁ near −3.5 and a small ε₂.", "From 0.51 eV to 2.75 eV, ε₁ is negative for one polarisation and positive for another, and that is the widest of several such stretches. But to count as hyperbolic it has to be larger in size than ε₂ in both, and no such range is 0.05 eV wide. Within that stretch it comes nearest at 1.60 eV, where ε is −10 + 12i along a, 4.1 + 32i along b and 6.9 + 14i along c."]}, "run_times": {"this_property": ["r²SCAN single point with independent-particle optics (5 atoms, 784 k-points, 392-point k-mesh for the optics, 83 bands, k·p interpolation between the k-points): 75 s on 4 vCPUs (AMD EPYC)."]}}